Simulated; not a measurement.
{"formula": "EuGa2Se4", "space_group": "Fddd", "property": "relaxed structure and ground state", "method": {"name": "optB88-vdW", "program": "VASP 6.6.1", "in_general": "The crystal is relaxed with density functional theory in VASP, a plane-wave PAW code, using optB88-vdW, a nonlocal van der Waals functional, with spin. DFT starts from a learned potential's guess (PET-MAD or PET-OMat) where that lies near the starting structure, and from the starting structure too where the guess goes far. A few collinear magnetic orders are tried wherever a moment survives, and the relaxation keeps the starting symmetry unless such an order lowers it. All this is at 0 K, for perfectly ordered crystals, without zero-point energy, spin–orbit coupling or a Hubbard U. VASP gives the energies, forces and stresses, and our own optimiser moves the atoms and the cell, with the stress corrected for the finite cutoff.", "caveats": ["The ground state's runs didn't search the filling of the open d or f shell, so a state of lower energy, perhaps with a gap, may have been missed."]}, "caution": "Some of these results are doubtful; see the notes after them.", "structure": {"origin_choice": 2, "cell": {"a": 12.929, "b": 21.36, "c": 21.515}, "sites": [["Eu", "8a", 0.125, 0.125, 0.125], ["Eu", "8b", 0.125, 0.125, 0.625], ["Eu", "16g", 0.125, 0.125, 0.3729], ["Ga", "32h", 0.0852, 0.3042, 0.2497], ["Ga", "32h", 0.1234, 0.2612, 0.7505], ["Se", "32h", 0.0013, 0.2501, 0.3378], ["Se", "32h", 0.0012, 0.2503, 0.6628], ["Se", "32h", -0.003, 0.343, 0.4988], ["Se", "32h", 0.0165, 0.084, 0.7512]], "relaxed_in": "optB88-vdW", "starting_structure": "a measured one from the Crystallography Open Database", "before_relaxation": {"space_group": "Fddd", "origin_choice": 2, "cell": {"a": 12.736, "b": 21.336, "c": 21.579}, "sites": [["Eu", "8a", 0.125, 0.125, 0.125], ["Eu", "8b", 0.125, 0.125, 0.625], ["Eu", "16g", 0.125, 0.125, 0.3731], ["Ga", "32h", 0.0842, 0.3044, 0.2498], ["Ga", "32h", 0.1233, 0.2614, 0.7506], ["Se", "32h", 0.0012, 0.2502, 0.3352], ["Se", "32h", 0.0014, 0.2502, 0.665], ["Se", "32h", 0.0008, 0.3432, 0.4986], ["Se", "32h", 0.0148, 0.0813, 0.751]]}}, "values": {"volume_Å3_per_atom": 26.52, "density_g_per_cm3": 5.43, "formation_energy_eV_per_atom": -1.048, "band_gap_eV": 0.0, "magnetic_order": "ferrimagnetic", "net_spin_moment_μB_per_formula_unit": 0.0, "largest_atomic_spin_moment_μB": 6.83}, "measured": ["Measured at an unlisted temperature: a = 12.736 Å, b = 21.336 Å and c = 21.579 Å (Revue de Chimie Minerale 18, 277, 1981; COD 1537039). The relaxed volume is 1.3% larger. In the measured cell, the relaxed fractional coordinates put every atom within 0.07 Å of its measured place."], "notes_on_the_results": {"notes": ["Relaxed EuGa₂Se₄: space group Fddd, 56 atoms in the primitive cell, 26.52 Å³ per atom, 5.43 g/cm³", "Neighbours: Eu1, Eu2 and Eu3 have 8 Se at 3.17 to 3.24 Å. Ga1 and Ga2 have 4 Se at 2.42 to 2.48 Å [GaSe₄, with angles of 99 to 124°]. Se1 and Se2 have 2 Ga at 2.47 to 2.48 Å (80 to 81° apart) and 2 Eu at 3.20 to 3.24 Å. Se3 and Se4 have 2 Ga at 2.42 to 2.48 Å (109 to 110° apart) and 2 Eu at 3.17 to 3.18 Å. The shortest Ga–Ga distance is 3.20 Å and Eu–Ga 3.97 Å.", "Formation energy: −1.048 eV per atom, from bcc Eu (space group Im-3m, antiferromagnetic in optB88-vdW), α-Ga (space group Cmce) and trigonal Se (space group P3_121).", "Magnetism: undecided, since a doubled cell would be over our limit of 80 atoms, and so no order that alternates from cell to cell was tried. The results here are for the lowest order that was found without doubling the cell, which is ferrimagnetic, with no net moment. There too, the lowest states are too close to rank with confidence. Its opposed Eu moments are equal, as in an antiferromagnet, and it counts as ferrimagnetic only because no symmetry relates their sites. Spins are opposed in all of the Eu1–Eu3 pairs at 5.33 Å and in all of the Eu2–Eu3 pairs at 5.42 Å. The pairs that Se bridges at over 140° are Eu–Se–Eu at 6.24 Å (150 to 152°), all opposed. The moments within atomic spheres, whose radii are about 0.4 of each atom's shortest bond and so grow with it, are Eu1 6.82, Eu2 6.83, Eu3 −6.82 μB.", "This is the lowest state found from seven collinear starts. On the structure relaxed from parallel spins, rougher runs with fewer k-points give the states these energies in meV per Eu, by the share of pairs that are opposed: this order (all of Eu1–Eu3 at 5.33 Å, all of Eu2–Eu3 at 5.42 Å, all of Eu1–Eu3 at 6.24 Å and all of Eu2–Eu3 at 6.24 Å), −0.9; all of Eu1–Eu3 at 5.33 Å, all of Eu2–Eu3 at 5.42 Å, none of Eu1–Eu3 at 6.24 Å and none of Eu2–Eu3 at 6.24 Å, −0.9; all of Eu1–Eu3 at 5.33 Å, none of Eu2–Eu3 at 5.42 Å, all of Eu1–Eu3 at 6.24 Å and none of Eu2–Eu3 at 6.24 Å, −0.6; parallel, 0. With each relaxed and with the full k-points, this state lies 1.1 meV per Eu below parallel spins. The list leaves out further states, from −0.5 up.", "Band gap (optB88-vdW): none, or under 0.05 eV, as the valence and conduction bands touch or nearly do. They are at most 0.04 eV apart, and the search goes no further. The density of states at the Fermi level, averaged over about 0.1 eV, is 0.18 per eV per atom. Its spin polarisation is 1%, in favour of the spin of the positive moments. It isn't a half-metal: the spin of the positive moments has a gap of 1.64 eV, but the Fermi level lies 0.28 eV above it. But optB88-vdW puts europium's filled 4f states too high, which often closes a gap, and makes what is said of the two spins unreliable. The electrons here nearly fill whole bands, so the real crystal may well be a semiconductor."], "on_the_method": {"caveats": ["The density of states at the Fermi level, averaged over about 0.1 eV, is 0.18 per eV per atom. Its spin polarisation is 1%, in favour of the spin of the positive moments. It isn't a half-metal: the spin of the positive moments has a gap of 1.64 eV, but the Fermi level lies 0.28 eV above it. But optB88-vdW puts europium's filled 4f states too high, which often closes a gap, and makes what is said of the two spins unreliable."]}}, "run_times": {"this_calculation": ["The learned potential PET-OMat, first guess at the structure, which DFT may not use (56 atoms): 11 s on 4 vCPUs (AMD EPYC).", "VASP, optB88-vdW single point, 11 runs (56 atoms, spin-polarised): from 19 min (4 k-points, light settings) to 1.9 h (3×3×3 k-mesh, light settings) on 32 vCPUs, summing to 13 h.", "The learned potential PET-OMat, finite-difference Hessian to precondition DFT's relaxation, 4 runs (56 atoms): 13 to 19 s each on 4 vCPUs, summing to 62 s.", "VASP, optB88-vdW relaxation, 4 runs (56 atoms, spin-polarised): from 3.5 h (16 k-points, 6 steps) to 7.0 h (32 k-points, 5 steps) on 32 vCPUs (AMD EPYC), summing to 21 h.", "VASP, optB88-vdW single point with band energies (56 atoms, 32 k-points, bands at 84 k-points, spin-polarised): 8.0 h on 32 vCPUs (AMD EPYC).", "Together these used 1340 vCPU-hours."]}}